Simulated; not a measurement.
{"formula": "GdSCl", "space_group": "P2_1/c", "property": "band gap", "method": {"name": "HSE06, without phonons or spin–orbit coupling", "program": "dft", "known_error": "In our tests on 150 semiconductors to which it gave 1 to 4 eV, HSE06 missed the measured gap by 0.3 eV on average, and was up to about 1 eV too narrow in ionic ones."}, "notes": ["HSE06's band edges were sought on its k-mesh, at points where the ground state's bands lie at or near their edges, and where its own levels pointed to a narrower gap. So a place that symmetry doesn't fix is usually taken from those bands, and is only rough.", "HSE06 with spin–orbit coupling isn't set up here for magnets.", "Coordinates of k are in the reciprocal axes of the conventional cell.", "The remaining notes are on the crystal's structure and ground state.", "r²SCAN+rVV10 can choose the wrong magnetic order, or give one to a crystal that really has none."], "caution": "The crystal's structure or ground state is in some doubt; see the notes after the results.", "structure": {"cell": {"a": 6.649, "b": 6.739, "c": 6.817, "beta": 100.59}, "sites": [["Gd", "4e", 0.1891, 0.0442, 0.2929], ["S", "4e", 0.0647, 0.7419, 0.5115], ["Cl", "4e", 0.4334, 0.1562, 0.6709]], "relaxed_in": "r²SCAN+rVV10", "starting_structure": "a calculated one from the Open Quantum Materials Database"}, "values": {"band_gap_eV": 3.68, "gap_type": "indirect", "valence_top_at": "near k = (0, 0.42, 0)", "conduction_bottom_at": "zone-boundary point k = (0.5, 0, 0)", "least_direct_gap_eV": 3.77, "least_direct_gap_at": "zone-boundary point k = (0.5, 0, 0)", "band_gap_with_spin_orbit_eV": null}, "ground_state": {"method": "r²SCAN+rVV10", "program": "dft", "energy_above_hull_meV_per_atom": 1, "band_gap_eV": 2.82, "magnetic_order": "antiferromagnetic", "kind_of_order_is_decided_in_this_method": false}, "notes_on_the_results": {"notes": ["The remaining notes are on the crystal's structure and ground state.", "The magnetic order is undecided, since the lowest states are too close to rank with confidence.", "The gap depends on the order: in r²SCAN+rVV10 and on the same k-points, another state, with a net moment of 3.5 μB per formula unit, has a gap that is 0.06 eV narrower."]}, "run_times": {"this_property": ["HSE06 single point with band energies (12 atoms, 24 k-points, bands at 7 k-points, spin-polarised): 27 s on 16 vCPUs (AMD EPYC)."]}}